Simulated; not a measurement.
{"formula": "CaMnOS", "space_group": "P6_3mc", "property": "orbital make-up of the electronic states", "method": {"name": "r²SCAN, with Löwdin's projections of the states", "program": "our DFT code", "known_error": "In our tests on 61 crystals, our DFT code and VASP agreed within 0.05 eV on a centre and 1 point on a share nine times in ten, but another choice of orbitals often changes a share by 10 to 60% of itself, and typically moves a centre by 0.1 eV, or by 0.3 for an early metal's d and 0.7 for a metal's p."}, "notes": ["Our DFT code projects the states on free atoms' orbitals, made orthogonal by Löwdin's method, and our own script averages over energy, so counts and shares are approximate.", "A shell's centre is the mean energy of the middle 80% of its filled states, over all its element's atoms, and its marks are the means around their 10% and 90% points. Its count includes its share of the bonds, so a formally empty shell has one too.", "What a shell has below the lowest energy that is counted, as in the 2s bands of N, O and F, is left out, so its count can be short.", "Energies are from the valence-band top, and states are counted down to −12 eV. A shell may have gaps between its marks, so its centre is a mean and needn't be a level. Weight in a distant band can pull a mark far out, and the centre too.", "The shares of the highest filled and the lowest empty state are means over any states that are degenerate with them. Those within 0.3 eV can differ, since a flatter band nearby can outweigh that state.", "The rest of the states lies in shells that aren't named, such as most elements' outer s, or in no orbital, as between the atoms. Most metals' empty p shells aren't projected on, so their neighbours' counts and shares take in part of that weight.", "The empty d shell of Ca is projected on for the shares, and not for the counts.", "The d shell of Ca is wide enough to take in part of the neighbours' states, so its weight in the filled states can be too high.", "The remaining notes are on the crystal's structure and ground state.", "r²SCAN can choose the wrong magnetic order, or give one to a crystal that really has none."], "caution": "The crystal's structure or ground state is in some doubt; see the notes after the results.", "values": {"filled_shells": {"Mn 3d": {"electrons_per_atom": 5.3, "centre_eV": -2.15, "lower_mark_eV": -4.0, "upper_mark_eV": -0.3}, "O 2p": {"electrons_per_atom": 5.3, "centre_eV": -2.82, "lower_mark_eV": -4.0, "upper_mark_eV": -1.1}, "S 3p": {"electrons_per_atom": 5.2, "centre_eV": -3.11, "lower_mark_eV": -4.6, "upper_mark_eV": -0.6}}, "shares_within_0.3_eV_of_the_valence_band_top_percent": {"Mn 3d": 49, "S 3p": 29, "O 2p": 15, "Ca 3d": 3, "the rest": 4}, "shares_within_0.3_eV_of_the_conduction_band_bottom_percent": {"Mn 3d": 70, "Ca 3d": 9, "S 3p": 3, "O 2p": 2, "the rest": 16}, "shares_of_the_highest_filled_state_percent": {"Mn 3d": 47, "S 3p": 35, "O 2p": 12, "Ca 3d": 2, "the rest": 3}, "shares_of_the_lowest_empty_state_percent": {"Mn 3d": 68, "Ca 3d": 12, "S 3p": 3, "O 2p": 1, "the rest": 15}}, "structure": {"cell": {"a": 3.767, "c": 11.571}, "sites": [["Ca", "2b", "1/3", "2/3", 0], ["Mn", "2a", 0, 0, 0.2322], ["O", "2a", 0, 0, 0.0656], ["S", "2b", "1/3", "2/3", 0.3215]], "relaxed_in": "r²SCAN", "starting_structure": "a calculated one from the Open Quantum Materials Database"}, "ground_state": {"method": "r²SCAN", "program": "our DFT code", "energy_above_hull_meV_per_atom": 0, "magnetic_order": "antiferromagnetic"}, "notes_on_the_results": {"notes": ["The remaining notes are on the crystal's structure and ground state.", "A non-collinear magnetic order, of which none was calculated, is likely to be lower.", "In its magnetic order, a distortion shifts atoms by up to 0.03 Å, which is averaged out in the structure that is given.", "Without a U, the gap in r²SCAN of a compound with moments on an open d shell can be several times too narrow."]}, "run_times": {"this_property": ["Our DFT code, r²SCAN single point with density of states, 2 runs (32 atoms, 48 k-points, 360-point k-mesh for the density of states, spin-polarised): 1.9 to 6.5 min each on 16 vCPUs.", "Of these, the runs added for the analysis of the shells (methods run: r²SCAN) used 30 vCPU-minutes.", "Of these, the runs added for the analysis of the band edges (methods run: r²SCAN) used 1.7 vCPU-hours.", "A calculation may also rest on runs that weren't added for it."]}}